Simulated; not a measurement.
{"formula": "BaGe2", "space_group": "I4_1/amd", "property": "relaxed structure and ground state", "method": {"name": "r²SCAN-L", "program": "VASP 6.6.1", "in_general": "The crystal is relaxed with density functional theory in VASP, a plane-wave PAW code, using r²SCAN-L, a meta-GGA functional that takes the density's Laplacian in place of the orbitals' kinetic energy, with spin. DFT starts from a learned potential's guess (PET-MAD or PET-OMat) where that lies near the starting structure, and from the starting structure too where the guess goes far. A few collinear magnetic orders are tried wherever a moment survives, and the relaxation keeps the starting symmetry unless such an order lowers it. All this is at 0 K, for perfectly ordered crystals, without zero-point energy, spin–orbit coupling, a Hubbard U or long-range dispersion forces. VASP gives the energies, forces and stresses, and our own optimiser moves the atoms and the cell, with the stress corrected for the finite cutoff. With moments it converges badly in VASP at these settings. In our tests on 16 small magnets a tenth of its runs failed, and only four crystals had a result after four or more hours on 16 CPUs. Four elements that it doesn't take here converged in it to energies that seem too low by over 0.1 eV per atom, and a compound could do the same.", "caveats": ["In our tests this functional took one or more elements, which it isn't run on, to energies that seem too low by over 0.1 eV per atom. A compound could do the same."]}, "values": {"volume_Å3_per_atom": 28.14, "density_g_per_cm3": 5.56, "formation_energy_eV_per_atom": -0.557, "band_gap_eV": 0.0, "magnetic_order": "none"}, "structure": {"origin_choice": 2, "cell": {"a": 4.788, "c": 14.73}, "sites": [["Ba", "4a", 0, 0.75, 0.125], ["Ge", "8e", 0, 0.25, 0.2918]], "relaxed_in": "r²SCAN-L", "starting_structure": "a measured one from the Crystallography Open Database", "before_relaxation": {"space_group": "I4_1/amd", "origin_choice": 2, "cell": {"a": 4.769, "c": 14.737}, "sites": [["Ba", "4a", 0, 0.75, 0.125], ["Ge", "8e", 0, 0.25, 0.2918]]}}, "measured": ["Measured at an unlisted temperature: a = 4.769 Å and c = 14.737 Å (Zeitschrift für Naturforschung B 35, 397, 1980; COD 7221343). That crystal was made under high pressure. The relaxed volume is 0.8% larger. In the measured cell, the relaxed fractional coordinates put every atom within 0.01 Å of its measured place."], "notes_on_the_results": {"notes": ["Relaxed BaGe₂: space group I4_1/amd, 6 atoms in the primitive cell, 28.14 Å³ per atom, 5.56 g/cm³", "Neighbours: Ba has 12 Ge (4 at 3.43 and 8 at 3.60 Å). Ge has 3 Ge (1 at 2.45 and 2 at 2.69 Å) and 6 Ba (2 at 3.43 and 4 at 3.60 Å).", "Formation energy: −0.557 eV per atom, from bcc Ba (space group Im-3m) and Ge (space group Fd-3m).", "Magnetism: no moments survive from a start with parallel spins.", "Band gap (r²SCAN-L): none, so it is a metal. The density of states at the Fermi level, averaged over about 0.1 eV, is 0.40 per eV per atom."]}, "run_times": {"this_calculation": ["VASP, r²SCAN-L single point, 2 runs (6 atoms): 3.8 min (32 k-points, spin-polarised, light settings) and 13 min (256 k-points) on 4 vCPUs (Intel Xeon).", "The learned potential PET-OMat, finite-difference Hessian to precondition DFT's relaxation, 2 runs (6 atoms): 8 to 9 s each on 4 vCPUs.", "VASP, r²SCAN-L relaxation, 2 runs (6 atoms): 5.5 min (256 k-points, 3 steps) and 15 min (147 k-points, 6 steps) on 16 vCPUs (AMD EPYC).", "VASP, r²SCAN-L single point with band energies (6 atoms, 256 k-points, bands at 87 k-points): 6.7 min on 16 vCPUs (Intel Xeon).", "Together these used 8.5 vCPU-hours."]}}